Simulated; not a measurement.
{"formula": "Ba6BiB3S12", "space_group": "P2_1/c", "property": "cell", "units": {"volume": "Å³ per atom", "a": "Å", "b": "Å", "c": "Å", "β": "degrees"}, "notes": ["A calculated cell leaves out zero-point and thermal expansion, unless its method names them.", "The starting structure is a measured one from the Crystallography Open Database, with 88 atoms in the primitive cell.", "A method without structure_from relaxed the crystal itself. Its time sums all of its runs on this crystal, with any search of magnetic orders. A method with structure_from starts from that ground state, whose runs its time leaves out, and so does one with relaxed_again_from, which then relaxes the crystal by its own method. Runs on elements and free atoms, which many crystals share, are mostly left out too. Machines differ, so like runs' times can differ severalfold. K-points are counted before symmetry."], "caution": "Some of these results are doubtful; see the notes after them.", "calculated": {"the local density approximation": [{"method": "LDA", "program": "our DFT code", "values": {"volume": 23.68, "a": 12.62, "b": 20.708, "c": 8.135, "β": 101.38}, "vCPU_hours": 2.3, "longest_run": "Our DFT code, LDA single point with band energies (88 atoms, 6 k-points, bands at 47 k-points): 1.8 min on 16 vCPUs (AMD EPYC)"}], "GGAs": [{"method": "AM05", "program": "VASP 6.6.1", "values": {"volume": 25.22, "a": 12.864, "b": 21.022, "c": 8.384, "β": 101.83}}, {"method": "BLYP", "program": "our DFT code", "caution": "Some of these results are doubtful; see the notes after them.", "values": {"volume": 28.62, "a": 13.431, "b": 21.71, "c": 8.853, "β": 102.7}, "vCPU_hours": 2.5, "longest_run": "Our DFT code, BLYP single point with band energies (88 atoms, 6 k-points, bands at 47 k-points): 1.8 min on 16 vCPUs (AMD EPYC)"}, {"method": "PBE", "program": "VASP 6.6.1", "values": {"volume": 26.35, "a": 13.048, "b": 21.271, "c": 8.543, "β": 102.09}}, {"method": "PBE", "program": "our DFT code", "values": {"volume": 26.37, "a": 13.053, "b": 21.265, "c": 8.551, "β": 102.12}, "vCPU_hours": 2.6, "longest_run": "Our DFT code, PBE single point with band energies (88 atoms, 6 k-points, bands at 47 k-points): 2.2 min on 16 vCPUs (Intel Xeon)"}, {"method": "PBEsol", "program": "our DFT code", "values": {"volume": 24.57, "a": 12.767, "b": 20.934, "c": 8.254, "β": 101.49}, "vCPU_hours": 2.8, "longest_run": "Our DFT code, PBEsol relaxation (88 atoms, 6 k-points, 9 steps): 2.9 min on 16 vCPUs (AMD EPYC)"}, {"method": "PBEsol", "program": "VASP 6.6.1", "values": {"volume": 24.58, "a": 12.767, "b": 20.929, "c": 8.261, "β": 101.47}}, {"method": "revPBE", "program": "our DFT code", "caution": "Some of these results are doubtful; see the notes after them.", "values": {"volume": 27.7, "a": 13.275, "b": 21.513, "c": 8.743, "β": 102.55}, "vCPU_hours": 2.4, "longest_run": "Our DFT code, revPBE single point (88 atoms, 24 k-points): 2.1 min on 16 vCPUs (AMD EPYC)"}, {"method": "RPBE", "program": "our DFT code", "caution": "Some of these results are doubtful; see the notes after them.", "values": {"volume": 28.2, "a": 13.361, "b": 21.61, "c": 8.811, "β": 102.69}, "vCPU_hours": 3.6, "longest_run": "Our DFT code, RPBE relaxation (88 atoms, 4 k-points, 7 steps): 3.9 min on 16 vCPUs (Intel Xeon)"}], "GGAs with dispersion forces": [{"method": "BEEF-vdW", "program": "VASP 6.6.1", "values": {"volume": 26.8, "a": 13.123, "b": 21.372, "c": 8.598, "β": 102.04}}, {"method": "optB86b-vdW", "program": "VASP 6.6.1", "values": {"volume": 25.09, "a": 12.857, "b": 21.061, "c": 8.318, "β": 101.44}}, {"method": "optB88-vdW", "program": "VASP 6.6.1", "values": {"volume": 25.57, "a": 12.934, "b": 21.164, "c": 8.392, "β": 101.59}}, {"method": "PBE+D3", "program": "our DFT code", "values": {"volume": 24.92, "a": 12.835, "b": 21.024, "c": 8.294, "β": 101.5}, "vCPU_hours": 3.1, "longest_run": "Our DFT code, PBE+D3 single point with band energies (88 atoms, 6 k-points, bands at 32 k-points): 2.0 min on 16 vCPUs (Intel Xeon)"}, {"method": "rev-vdW-DF2", "program": "VASP 6.6.1", "values": {"volume": 25.19, "a": 12.871, "b": 21.08, "c": 8.336, "β": 101.48}}, {"method": "revPBE+D3", "program": "our DFT code", "values": {"volume": 24.75, "a": 12.824, "b": 21.001, "c": 8.248, "β": 101.34}, "vCPU_hours": 2.9, "longest_run": "Our DFT code, revPBE+D3 single point with band energies (88 atoms, 6 k-points, bands at 47 k-points): 3.3 min on 16 vCPUs (Intel Xeon)"}, {"method": "rVV10", "program": "VASP 6.6.1", "values": {"volume": 25.91, "a": 12.983, "b": 21.255, "c": 8.435, "β": 101.63}}, {"method": "vdW-DF-cx", "program": "VASP 6.6.1", "values": {"volume": 24.69, "a": 12.795, "b": 20.982, "c": 8.254, "β": 101.33}}, {"method": "vdW-DF2", "program": "VASP 6.6.1", "values": {"volume": 27.94, "a": 13.304, "b": 21.652, "c": 8.729, "β": 102.15}}, {"method": "vdW-DF3-opt2", "program": "VASP 6.6.1", "values": {"volume": 24.96, "a": 12.834, "b": 21.031, "c": 8.302, "β": 101.42}}], "meta-GGAs": [{"method": "LAK", "program": "VASP 6.6.1", "values": {"volume": 26.96, "a": 13.139, "b": 21.412, "c": 8.625, "β": 102.07}}, {"method": "MS2", "program": "VASP 6.6.1", "values": {"volume": 25.78, "a": 12.975, "b": 21.187, "c": 8.428, "β": 101.79}}, {"method": "r²SCAN", "program": "our DFT code", "values": {"volume": 26.04, "a": 12.995, "b": 21.236, "c": 8.482, "β": 101.84}, "vCPU_hours": 4.3, "longest_run": "Our DFT code, r²SCAN relaxation (88 atoms, 6 k-points, 6 steps): 3.3 min on 16 vCPUs (Intel Xeon)"}, {"method": "r²SCAN", "program": "VASP 6.6.1", "values": {"volume": 26.04, "a": 12.993, "b": 21.239, "c": 8.483, "β": 101.83}}, {"method": "r²SCAN+D3", "program": "our DFT code", "values": {"volume": 25.41, "a": 12.906, "b": 21.126, "c": 8.374, "β": 101.62}, "vCPU_hours": 3.7, "longest_run": "Our DFT code, r²SCAN+D3 single point with band energies (88 atoms, 6 k-points, bands at 48 k-points): 3.0 min on 16 vCPUs (Intel Xeon)"}, {"method": "r²SCAN+D4", "program": "our DFT code", "values": {"volume": 25.63, "a": 12.936, "b": 21.168, "c": 8.408, "β": 101.66}, "vCPU_hours": 2.6, "longest_run": "Our DFT code, r²SCAN+D4 single point with band energies (88 atoms, 6 k-points, bands at 48 k-points): 2.2 min on 16 vCPUs (AMD EPYC)"}, {"method": "r²SCAN+rVV10", "program": "our DFT code", "values": {"volume": 25.39, "a": 12.902, "b": 21.126, "c": 8.367, "β": 101.57}, "vCPU_hours": 3.9, "longest_run": "Our DFT code, r²SCAN+rVV10 single point (88 atoms, 24 k-points): 3.6 min on 16 vCPUs (Intel Xeon)"}, {"method": "r²SCAN-L", "program": "VASP 6.6.1", "values": {"volume": 25.78, "a": 12.954, "b": 21.153, "c": 8.457, "β": 101.83}}, {"method": "SCAN", "program": "VASP 6.6.1", "values": {"volume": 25.83, "a": 12.954, "b": 21.213, "c": 8.448, "β": 101.68}}], "hybrid functionals": [{"method": "B3LYP", "program": "our DFT code", "caution": "Some of these results are doubtful; see the notes after them.", "values": {"volume": 27.87, "a": 13.307, "b": 21.542, "c": 8.765, "β": 102.55}, "vCPU_hours": 12, "longest_run": "Our DFT code, B3LYP relaxation (88 atoms, 4 k-points, 7 steps): 11 min on 32 vCPUs (Intel Xeon)"}, {"method": "HSE06", "program": "our DFT code", "values": {"volume": 26.06, "a": 13.009, "b": 21.185, "c": 8.511, "β": 102.07}, "vCPU_hours": 12, "longest_run": "Our DFT code, HSE06 relaxation (88 atoms, 4 k-points, 7 steps): 6.6 min on 32 vCPUs (Intel Xeon)"}, {"method": "HSE06+D3", "program": "our DFT code", "values": {"volume": 24.3, "a": 12.741, "b": 20.86, "c": 8.208, "β": 101.39}, "vCPU_hours": 9.2, "longest_run": "Our DFT code, HSE06+D3 relaxation (88 atoms, 4 k-points, 8 steps): 6.7 min on 32 vCPUs (Intel Xeon)"}, {"method": "HSEsol", "program": "our DFT code", "values": {"volume": 24.84, "a": 12.807, "b": 20.935, "c": 8.325, "β": 101.64}, "vCPU_hours": 116, "longest_run": "Our DFT code, HSEsol relaxation (88 atoms, 4 k-points, 7 steps): 2.1 h on 32 vCPUs (Intel Xeon)"}, {"method": "PBE0", "program": "our DFT code", "values": {"volume": 26.01, "a": 12.999, "b": 21.177, "c": 8.503, "β": 102.04}, "vCPU_hours": 11, "longest_run": "Our DFT code, PBE0 relaxation (88 atoms, 4 k-points, 7 steps): 7.0 min on 32 vCPUs (Intel Xeon)"}, {"method": "r²SCAN0", "program": "our DFT code", "values": {"volume": 25.92, "a": 12.973, "b": 21.188, "c": 8.479, "β": 101.86}, "vCPU_hours": 11, "longest_run": "Our DFT code, r²SCAN0 relaxation (88 atoms, 4 k-points, 7 steps): 8.1 min on 32 vCPUs (Intel Xeon)"}, {"method": "r²SCANh", "program": "our DFT code", "values": {"volume": 25.99, "a": 12.987, "b": 21.218, "c": 8.481, "β": 101.85}, "vCPU_hours": 14, "longest_run": "Our DFT code, r²SCANh relaxation (88 atoms, 4 k-points, 6 steps): 16 min on 32 vCPUs (Intel Xeon)"}]}, "without_a_value": [{"methods": ["HSE06 in VASP"], "why": "It gave no result. The cell is over our size limit for HSE06 in VASP, which counts its volume, electrons and k-points."}, {"methods": ["r²SCAN in ABINIT"], "why": "It gave no result. The electrons did not reach self-consistency."}, {"methods": ["revTPSS in VASP"], "why": "It gave no result. It was stopped before it finished."}, {"methods": ["OFR2 in VASP"], "why": "Our set-up doesn't run it."}], "notes_on_the_results": {"notes_on_several_methods": [{"methods": ["BLYP", "revPBE", "RPBE", "B3LYP"], "note": "Its relaxation moved far from the starting structure, so its bonding may differ from the real crystal's."}]}}